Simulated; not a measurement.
{"fragment": "HCHO", "formula": "CH2O", "face": "PtSi(011)", "about": "Part of a network of reactions for the thermal atomic layer deposition of PtSi on itself. The slab was cut from the crystal at rev-vdW-DF2's lattice (a = 5.657, b = 3.626, c = 5.967 Å), and is 8.2 Å thick, with its lowest 50% of atoms held and Si outermost. In rev-vdW-DF2 it had the lowest surface energy of 37 endings of 9 low-index faces that aren't polar, each in its smallest cell, at chemical potentials midway between those of the film's equilibria with its two neighbouring solids. In rev-vdW-DF2's tests of this slab with Cl, CO and an adatom, a finer k-mesh than the energies' moved an energy of adsorption by up to 0.02 eV (1.4%), and more held layers by 0.11 eV (9.7%), where the percentages are of those energies' mean size.", "method": "Plane-wave PAW DFT. rev-vdW-DF2 made the structures and vibrations, from starts that learned potentials proposed, and r²SCAN+rVV10, optB88-vdW and RPBE are single points on those structures. optB88-vdW is close kin to rev-vdW-DF2, so their agreement shows little, and RPBE has no dispersion, so it binds large fragments too weakly. A star marks what is adsorbed. Each fragment is alone in its cell on a clean face, where a film that grows is crowded and rough. Energies are electronic, with no zero-point energy unless they say so. The slab is Pt48Si48, with its lowest 48 atoms held, in a cell of 1.58 nm² by 22.5 Å, with a dipole correction. Its k-mesh is 2×2 shifted for structures and 2×2 shifted for energies, which are extrapolated from a Gaussian smearing of 0.2 eV. Each energy had a search for lower electronic states. rev-vdW-DF2's also tested for a magnet, and the other methods have spin only where it found one. Free molecules and solids were relaxed in rev-vdW-DF2 too, in cells and meshes of their own, and each method has one cutoff for them and the slab. Atoms count as bonded within 1.22 times the sum of their covalent radii plus 0.1 Å, and hollows of different stacking aren't told apart. Wavenumbers are with the slab held still, so by the reduced mass the stretch of a bond to one of its atoms is too low, by up to about half where that atom is much the lighter.", "search": "The learned potential PET-MAD relaxed 40 starts, which were made by docking it at random sites. It then tried 16 changes to the lowest. Another learned potential relaxed 96 more starts. DFT relaxed 2 of the proposed structures.", "known_errors": ["Against 9 binding energies of H, O and small molecules on Ru, Rh and Ir, derived from measurements, the mean absolute error was 0.33 eV (29% of the mean size) in rev-vdW-DF2, 0.49 (43%) in r²SCAN+rVV10, 0.33 (29%) in optB88-vdW and 0.29 (25%) in RPBE. In rev-vdW-DF2, all of them were too strong. RPBE's error is mostly that of NH₃ and two alkanes, which it binds too weakly or not at all. In rev-vdW-DF2, 7 differences between them of over 0.2 eV (0.61 on average) were 25% off, and 100% had the right sign. So rev-vdW-DF2 missed our pass mark (0.2 eV and 25%, with differences under 50% off and 85% right in sign). Trends between faces are barely tested. No measured case had a halogen, a precursor or a large ligand, or was on Mo or a compound.", "A random 75 early fragments were searched again, about three times as hard and from another seed. In rev-vdW-DF2 that found a state over 0.1 eV lower (3% of a mean formation energy) in 6 of them, by at most 0.8 eV. The larger ones among them had had about 50 to 65 starts on PET-MAD, where later ones have 112."], "adsorption_energy_eV": {"reaction": "HCHO(g) → HCHO*", "rev-vdW-DF2": -2.01, "r²SCAN+rVV10": -2.35, "optB88-vdW": -2.01, "RPBE": -1.51, "range": "0.84 eV, 43% of their mean size (0.34 eV without RPBE)", "signs": "agree"}, "formation_energy_eV": {"reaction": "CH4(g) + H2O(g) → HCHO* + 2 H2(g)", "rev-vdW-DF2": 0.33, "r²SCAN+rVV10": 0.26, "optB88-vdW": 0.25, "RPBE": 0.86, "range": "0.61 eV, 144% of their mean size (0.08 eV without RPBE)", "signs": "agree"}, "desorption": {"about": "Whole, by detailed balance with an ideal gas, assuming that every collision sticks with no barrier, on 15 sites a nm². It may react sooner. The adsorbate's atoms vibrate harmonically on a rigid slab, with imaginary modes and those under 50 cm⁻¹ raised to that, which understates the entropy of what is loosely bound.", "°C": [200, 300, 400], "rev-vdW-DF2_zero_point_change_on_adsorbing_eV": 0.11, "free_energy_of_adsorption_at_10_Pa_eV": {"rev-vdW-DF2": [-0.68, -0.42, -0.16], "r²SCAN+rVV10": [-1.02, -0.76, -0.5], "optB88-vdW": [-0.68, -0.42, -0.16], "RPBE": [-0.18, 0.08, 0.34]}, "log10_rate_constant_per_s": {"rev-vdW-DF2": [-3.0, 0.5, 2.9], "r²SCAN+rVV10": [-6.7, -2.5, 0.4], "optB88-vdW": [-3.1, 0.4, 2.9], "RPBE": [2.2, 4.8, 6.6], "range": [8.9, 7.3, 6.2], "range_without_RPBE": [3.7, 3.0, 2.5]}}, "in_rev-vdW-DF2": {"bonded": "C to 1 Si; O to 1 Si", "bonds_to_the_slab_Å": {"C1–Si(s)": [1.98], "O4–Si(s)": [1.68]}, "own_bonds_Å": {"C1–H2": 1.1, "C1–H3": 1.1, "C1–O4": 1.45}, "bader_charge_e": -1.33, "bader_charges_e": {"C1": -0.13, "H2": 0.05, "H3": 0.04, "O4": -1.29}, "work_function_eV": {"clean": 5.07, "with_it": 4.94}, "largest_move_of_a_slab_atom_Å": 0.27, "wavenumbers_cm-1": "122 161 284 503 566 713 877 1169 1206 1398 2944 3002", "structure_Å": "C1 0.00 0.00 1.69; H2 0.34 -0.78 2.39; H3 -0.83 0.57 2.14; O4 1.12 0.91 1.49; Si(s) -0.57 -0.83 -0.01; Si(s) 1.55 1.47 -0.03"}, "run_times": ["a search for a fragment's poses with the learned potential PET-MAD (100 atoms): 307 s on 16 vCPUs (Intel Xeon).", "relaxations with a learned potential, and not DFT (100 atoms): 14 s on one shared H100.", "rev-vdW-DF2 relaxation of a slab, 3 runs (96 to 100 atoms): 43 to 87 s each on 16 vCPUs (AMD EPYC).", "rev-vdW-DF2 single point on a slab, with a search for lower electronic states, 3 runs (96 to 100 atoms): 43 to 425 s each on 16 vCPUs (AMD EPYC, Intel Xeon).", "r²SCAN+rVV10 single point on a slab, with a search for lower electronic states, 2 runs (96 to 100 atoms): 146 to 204 s each on 16 vCPUs (AMD EPYC).", "optB88-vdW single point on a slab, with a search for lower electronic states, 2 runs (96 to 100 atoms): 50 to 54 s each on 16 vCPUs (AMD EPYC).", "RPBE single point on a slab, with a search for lower electronic states, 2 runs (96 to 100 atoms): 32 to 36 s each on 16 vCPUs (AMD EPYC).", "rev-vdW-DF2 force constants of an adsorbate by finite differences in the DFT code (100 atoms): 518 s on 16 vCPUs (AMD EPYC)."]}